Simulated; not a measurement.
{"formula": "MgV2Rh9", "space_group": "P4/mmm", "property": "electric field gradients and quadrupole couplings", "method": {"name": "r²SCAN", "program": "dft", "known_error": "In our tests on 74 crystals, 83 quadrupole couplings of various elements lay typically 10% from the measured ones, and within 25% four times in five, though small ones can be far off."}, "notes": ["The gradients are for atoms at rest. Vzz is the tensor's principal value of largest size. A coupling is the size of eQVzz/h, for the isotope's tabulated quadrupole moment Q (Stone, IAEA, INDC(NDS)-0833, 2021). A site's number counts its element's sites in the structure's order."], "caution": "Some of these results are doubtful; see the notes after them.", "values": {"sites": {"Mg": {"Vzz_1e21_V_per_m2": 0.45, "asymmetry": 0.0, "isotope": "25Mg", "quadrupole_coupling_size_MHz": 2.16, "highest_NQR_line_MHz": 0.649}, "V": {"Vzz_1e21_V_per_m2": 0.24, "asymmetry": 0.0, "Vzz_axis": "along c", "isotope": "51V", "quadrupole_coupling_size_MHz": 0.303, "highest_NQR_line_MHz": 0.065}, "Rh1": {"Vzz_1e21_V_per_m2": -1.91, "asymmetry": 0.0}, "Rh2": {"Vzz_1e21_V_per_m2": -2.53, "asymmetry": 0.02}, "Rh3": {"Vzz_1e21_V_per_m2": -2.93, "asymmetry": 0.0}, "Rh4": {"Vzz_1e21_V_per_m2": -3.14, "asymmetry": 0.7}}}, "structure": {"cell": {"a": 3.796, "c": 11.416}, "sites": [["Mg", "1a", 0, 0, 0], ["V", "2g", 0, 0, 0.3291], ["Rh", "1c", 0.5, 0.5, 0], ["Rh", "2e", 0, 0.5, 0.5], ["Rh", "2h", 0.5, 0.5, 0.3379], ["Rh", "4i", 0, 0.5, 0.1763]], "relaxed_in": "r²SCAN", "starting_structure": "a calculated one from the Alexandria database"}, "ground_state": {"method": "r²SCAN", "program": "dft", "energy_above_hull_meV_per_atom": 10, "magnetic_order": "none"}, "notes_on_the_results": {"notes": ["At V, a coarser mesh of k-points changes the gradient by 24%.", "By Löwdin's projections, V's d orbitals hold 3.78 electrons, and dxy + dx²−y² − (dxz + dyz)/2 − dz² is +0.03, with z along the axis of Vzz. These counts move charge from anions to cations, so they compare only between sites with like neighbours, and to about 0.03 electron. A positive imbalance makes Vzz more positive, but uneven p orbitals, which aren't counted, often outweigh it.", "At Mg, Rh1, Rh2, Rh3 and Rh4, a coarser mesh of k-points may change the gradient by up to a quarter, or by 0.04 × 10²¹ V/m² where it is small."]}, "run_times": {"this_property": ["r²SCAN single point with electric field gradients (12 atoms, 1,152 k-points): 16 s on 16 vCPUs (AMD EPYC).", "r²SCAN single point with electric field gradients (12 atoms, 486 k-points): 28 s on 4 vCPUs (AMD EPYC).", "r²SCAN single point (12 atoms, 486 k-points): 21 s on 4 vCPUs (AMD EPYC).", "Together these used 7.5 vCPU-minutes."]}}